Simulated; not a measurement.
{"formula": "AgPdTeO6", "space_group": "P-31c", "property": "magnetic moments under pressure", "method": {"name": "r²SCAN, from cells of slightly less and more volume with the shape and atoms relaxed, at 0 K", "program": "dft", "known_error": "In our tests of r²SCAN on three strongly magnetic metals, the net moment's fall with pressure was within 12% of the measured one in two of them, but three times too small in YFe₂, and in 29 crystals whose d ln m/d ln V was 1 or more, another meta-GGA found no magnetic order in half, and typically differed by a factor of two in the rest."}, "notes": ["The values leave out spin–orbit coupling.", "The remaining notes are on the crystal's structure and ground state.", "Without a U, r²SCAN can turn an insulating oxide or halide with moments into a metal.", "r²SCAN can give a metal moments that are too large, or that the real one lacks, and can choose the wrong order."], "caution": "Some of these results are doubtful; see the notes after them.", "values": {"log_moment_slope_with_log_volume": -0.02, "hydrostatic_bulk_modulus_GPa": 106}, "structure": {"cell": {"a": 5.173, "c": 9.505}, "sites": [["Ag", "2b", 0, 0, 0], ["Pd", "2c", "1/3", "2/3", 0.25], ["Te", "2d", "2/3", "1/3", 0.25], ["O", "12i", 0.0071, 0.3672, 0.6372]], "relaxed_in": "r²SCAN", "starting_structure": "a calculated one from the Alexandria database"}, "ground_state": {"method": "r²SCAN", "program": "dft", "energy_above_hull_meV_per_atom": 4, "magnetic_order": "ferromagnetic"}, "notes_on_the_results": {"notes": ["With 2% less and more volume (steps of 0.02 in ln V), and the shape and atoms relaxed, in the same magnetic order, the pressure changes by +2.25 and −1.97 GPa, which is a bulk modulus of 106 GPa. Each 1% of volume changes a by 0.14% and c by 0.72%.", "The integral of the spin density's size, which is 0.12 μB per atom, changes by +0.04% when squeezed and by −0.03% when stretched, so d ln m/d ln V is −0.02. The net moment doesn't change.", "Its elastic constants didn't settle whether the structure is mechanically stable, and these results are for it with its symmetry kept.", "The remaining notes are on the crystal's structure and ground state.", "The Ag ions lie on a symmetry axis and, by a rough count from the net moment, may have their d level partly filled. Uniform strains that split it led to no clearly lower state, but no run started from a Jahn–Teller distortion that alternates from ion to ion. So r²SCAN could have missed a gap that needs such a distortion, or an order of the orbitals or charges."]}, "run_times": {"this_property": ["r²SCAN relaxation in a fixed cell, 5 runs (18 atoms, 600 k-points, spin-polarised): from 23 s (1 step) to 45 s (3 steps) on 16 vCPUs (AMD EPYC), summing to 3.0 min."]}}